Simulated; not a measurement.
{"formula": "ZrTaS4", "space_group": "C2/m", "property": "orbital make-up of the electronic states", "method": {"name": "r²SCAN+rVV10, with Löwdin's projections of the states", "program": "our DFT code", "known_error": "In our tests on 61 crystals, our DFT code and VASP agreed within 0.05 eV on a centre and 1 point on a share nine times in ten, but another choice of orbitals often changes a share by 10 to 60% of itself, and typically moves a centre by 0.1 eV, or by 0.3 for an early metal's d and 0.7 for a metal's p."}, "notes": ["Our DFT code projects the states on free atoms' orbitals, made orthogonal by Löwdin's method, and our own script averages over energy, so counts and shares are approximate.", "A shell's centre is the mean energy of the middle 80% of its filled states, over all its element's atoms, and its marks are the means around their 10% and 90% points. Its count includes its share of the bonds, so a formally empty shell has one too.", "Energies are from the Fermi level, and states are counted down to −17 eV. A shell may have gaps between its marks, so its centre is a mean and needn't be a level. Weight in a distant band can pull a mark far out, and the centre too.", "Densities of states are of both spins, and are converged to about 5%, except beside narrow peaks and in dips. Those at the Fermi level are averaged over about 0.1 eV, so beside a steep edge they take in its tail.", "The rest of the states lies in shells that aren't named, such as most elements' outer s, or in no orbital, as between the atoms. Most metals' empty p shells aren't projected on, so their neighbours' counts and shares take in part of that weight.", "These states are calculated without spin–orbit coupling, which would split Ta 5d."], "values": {"filled_shells": {"Zr 4d": {"electrons_per_atom": 2.7, "centre_eV": null, "lower_mark_eV": null, "upper_mark_eV": -1.5}, "Ta 5d": {"electrons_per_atom": 3.7, "centre_eV": null, "lower_mark_eV": null, "upper_mark_eV": -0.9}, "S 3p": {"electrons_per_atom": 4.5, "centre_eV": -3.83, "lower_mark_eV": -5.6, "upper_mark_eV": -2.1}}, "states_at_the_fermi_level_per_eV_per_atom": 0.36, "mean_states_per_eV_per_atom_in_ranges_from_the_fermi_level": {"−1.5 to 0 eV": 0.14, "−0.3 to 0 eV": 0.34, "0 to 0.3 eV": 0.42, "0 to 1.5 eV": 0.52}, "shares_at_the_fermi_level_percent": {"Ta 5d": 44, "S 3p": 25, "Zr 4d": 24, "the rest": 6}, "states_at_the_fermi_level_per_eV_per_atom_of_its_element": {"Zr 4d": 0.52, "Ta 5d": 0.94, "S 3p": 0.13}}, "structure": {"cell": {"a": 13.25, "b": 3.495, "c": 6.097, "beta": 116.99}, "sites": [["Zr", "2a", 0, 0, 0], ["Ta", "2d", 0, 0.5, 0.5], ["S", "4i", 0.1255, 0, 0.7813], ["S", "4i", 0.3729, 0, 0.6953]], "relaxed_in": "r²SCAN+rVV10", "starting_structure": "a calculated one from the Alexandria database"}, "ground_state": {"method": "r²SCAN+rVV10", "program": "our DFT code", "energy_above_hull_meV_per_atom": 43, "magnetic_order": "none"}, "notes_on_the_results": {"notes": ["Part of Zr 4d lies far down, among the s bands, which pull its lower mark down to −11.2 eV, and can pull its centre too, which comes out at −4.47 eV, so neither is given as a value.", "Part of Ta 5d lies far down, among the s bands, which pull its lower mark down to −10.6 eV, and can pull its centre too, which comes out at −4.47 eV, so neither is given as a value.", "Within 1.5 eV of the Fermi level the density of states, per eV and atom and averaged over about 0.1 eV, is highest (0.80) at +0.55 eV. Unaveraged, it is under 0.002, as in a gap or a very light band, from about −1.13 to −0.78 eV."]}, "run_times": {"this_property": ["Our DFT code, r²SCAN+rVV10 single point with density of states (6 atoms, 847 k-points, 4,800-point k-mesh for the density of states): 31 s on 16 vCPUs (AMD EPYC)."]}}